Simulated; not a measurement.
{"formula": "Cd2GeO4", "space_group": "Pnma", "property": "relaxed structure and ground state", "method": {"name": "BEEF-vdW", "program": "VASP 6.6.1", "in_general": "The crystal is relaxed with density functional theory in VASP, a plane-wave PAW code, using BEEF-vdW, a nonlocal van der Waals functional that was trained on molecules, solids and surfaces, with spin. DFT starts from a learned potential's guess (PET-MAD or PET-OMat) where that lies near the starting structure, and from the starting structure too where the guess goes far. A few collinear magnetic orders are tried wherever a moment survives, and the relaxation keeps the starting symmetry unless such an order lowers it. All this is at 0 K, for perfectly ordered crystals, without zero-point energy, spin–orbit coupling or a Hubbard U. VASP gives the energies, forces and stresses, and our own optimiser moves the atoms and the cell, with the stress corrected for the finite cutoff."}, "structure": {"cell": {"a": 11.42, "b": 6.721, "c": 5.305}, "sites": [["Cd", "4a", 0, 0, 0], ["Cd", "4c", 0.2191, 0.25, 0.4888], ["Ge", "4c", 0.4021, 0.25, 0.9331], ["O", "4c", 0.0466, 0.25, 0.7111], ["O", "4c", 0.4032, 0.25, 0.2662], ["O", "8d", 0.1644, 0.5399, 0.28]], "relaxed_in": "BEEF-vdW", "starting_structure": "a measured one from the Crystallography Open Database", "before_relaxation": {"space_group": "Pnma", "cell": {"a": 11.12, "b": 6.57, "c": 5.19}, "sites": [["Cd", "4a", 0, 0, 0], ["Cd", "4c", 0.221, 0.25, 0.478], ["Ge", "4c", 0.4, 0.25, 0.93], ["O", "4c", 0.041, 0.25, 0.706], ["O", "4c", 0.4, 0.25, 0.254], ["O", "8d", 0.164, 0.528, 0.276]]}}, "values": {"volume_Å3_per_atom": 14.54, "density_g_per_cm3": 5.9, "formation_energy_eV_per_atom": -1.394, "band_gap_eV": 1.21, "least_direct_gap_eV": 1.21, "magnetic_order": "none"}, "measured": ["Measured at an unlisted temperature: a = 11.120 Å, b = 6.570 Å and c = 5.190 Å (Kristallografiya 17, 217, 1972; COD 1525661). The relaxed volume is 7.4% larger. In the measured cell, the relaxed fractional coordinates put every atom within 0.09 Å of its measured place."], "notes_on_the_results": {"notes": ["Relaxed Cd₂GeO₄: space group Pnma, 28 atoms in the primitive cell, 14.54 Å³ per atom, 5.90 g/cm³", "Neighbours: Cd1 has 6 O (2 at 2.34, 2 at 2.36 and 2 at 2.41 Å) [CdO₆ octahedron, angles 72 to 108°]. Cd2 has 6 O at 2.30 to 2.48 Å [CdO₆ octahedron, angles 69 to 114°]. Ge has 4 O (1 at 1.77, 2 at 1.80 and 1 at 1.82 Å) [GeO₄ tetrahedron, angles 101 to 117°]. O1 has 1 Ge at 1.82 Å and 3 Cd (1 at 2.30 and 2 at 2.34 Å). O2 has 1 Ge at 1.77 Å and 3 Cd (2 at 2.36 and 1 at 2.41 Å). O3 has 1 Ge at 1.80 Å and 3 Cd (1 at 2.33, 1 at 2.41 and 1 at 2.48 Å). The shortest Cd–Ge distance is 3.06 Å and Cd–Cd 3.36 Å.", "Formation energy: −1.394 eV per atom, from hcp Cd (space group P6_3/mmc), Ge (space group Fd-3m) and O₂ molecules.", "Magnetism: no moments survive from a start with parallel spins.", "Band gap (BEEF-vdW): 1.21 eV, direct, at Γ."]}, "run_times": {"this_calculation": ["The learned potential PET-MAD, first guess at the structure, which DFT may not use (28 atoms): 11 s on 4 vCPUs (AMD EPYC).", "VASP, BEEF-vdW single point, 2 runs (28 atoms): 2.3 min (48 k-points) and 2.6 min (18 k-points, spin-polarised, light settings) on 32 vCPUs (Intel Xeon).", "The learned potential PET-OMat, finite-difference Hessian to precondition DFT's relaxation (28 atoms): 11 s on 4 vCPUs (AMD EPYC).", "VASP, BEEF-vdW relaxation (28 atoms, 18 k-points, 3 steps): 4.0 min on 32 vCPUs (Intel Xeon).", "VASP, BEEF-vdW single point with band energies (28 atoms, 24 k-points, bands at 68 k-points): 5.5 min on 32 vCPUs (Intel Xeon).", "Together these used 7.7 vCPU-hours."]}}